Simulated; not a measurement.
{"formula": "Ca2RuO4", "space_group": "Pbca", "property": "Raman spectrum", "method": {"name": "harmonic modes at Γ, from force constants by displacements in r²SCAN", "program": "The DFT code, with our own scripts for the modes and their symmetries", "known_error": "In our tests on 11 magnets with a gap, ten of them with a U, half of 62 measured Raman lines were met within 1.2%, and nine in ten within 3.8%."}, "notes": ["Only a few kinds of bond are examined in naming a mode's motion, so it may also stretch others.", "Scattering by magnons is left out.", "The remaining notes are on the crystal's structure and ground state.", "r²SCAN can choose the wrong magnetic order, or give one to a crystal that really has none."], "caution": "The crystal's structure or ground state is in some doubt; see the notes after the results.", "structure": {"cell": {"a": 5.355, "b": 5.73, "c": 11.631}, "sites": [["Ca", "8c", -0.0004, 0.0677, 0.3532], ["Ru", "4a", 0, 0, 0], ["O", "8c", 0.0754, 0.0247, 0.8357], ["O", "8c", 0.1897, 0.1965, 0.5295]], "relaxed_in": "r²SCAN", "starting_structure": "a measured one from the Crystallography Open Database"}, "values": {"lines_allowed_by_symmetry": 36, "strongest_line_cm-1": null, "strongest_line_percent_of_area": null, "strongest_line_efficiency_1e-9_per_cm_per_sr": null, "total_efficiency_1e-9_per_cm_per_sr": null, "lines": [{"frequency_cm-1": 133, "symmetry": "Ag", "kinetic_energy_and_motion": "Ca 82%, O 18%"}, {"frequency_cm-1": 140, "symmetry": "B1g", "kinetic_energy_and_motion": "Ca 87%"}, {"frequency_cm-1": 179, "symmetry": "B3g", "kinetic_energy_and_motion": "Ca 87%"}, {"frequency_cm-1": 183, "symmetry": "B2g", "kinetic_energy_and_motion": "Ca 93%"}, {"frequency_cm-1": 194, "symmetry": "Ag", "kinetic_energy_and_motion": "Ca 72%, O 28%"}, {"frequency_cm-1": 210, "symmetry": "B3g", "kinetic_energy_and_motion": "O 71%, Ca 29%"}, {"frequency_cm-1": 212, "symmetry": "Ag", "kinetic_energy_and_motion": "O 68%, Ca 32%"}, {"frequency_cm-1": 217, "symmetry": "B2g", "kinetic_energy_and_motion": "Ca 93%"}, {"frequency_cm-1": 232, "symmetry": "B1g", "kinetic_energy_and_motion": "O 59%, Ca 41%"}, {"frequency_cm-1": 238, "symmetry": "B2g", "kinetic_energy_and_motion": "O 75%, Ca 25%"}, {"frequency_cm-1": 241, "symmetry": "B3g", "kinetic_energy_and_motion": "Ca 91%"}, {"frequency_cm-1": 254, "symmetry": "B2g", "kinetic_energy_and_motion": "Ca 66%, O 34%"}, {"frequency_cm-1": 261, "symmetry": "B1g", "kinetic_energy_and_motion": "Ca 95%"}, {"frequency_cm-1": 268, "symmetry": "Ag", "kinetic_energy_and_motion": "O 62%, Ca 38%"}, {"frequency_cm-1": 276, "symmetry": "B1g", "kinetic_energy_and_motion": "O 59%, Ca 41%"}, {"frequency_cm-1": 284, "symmetry": "B3g", "kinetic_energy_and_motion": "Ca 62%, O 38%"}, {"frequency_cm-1": 290, "symmetry": "B1g", "kinetic_energy_and_motion": "O 70%, Ca 30%"}, {"frequency_cm-1": 303, "symmetry": "B3g", "kinetic_energy_and_motion": "O 93%"}, {"frequency_cm-1": 309, "symmetry": "B2g", "kinetic_energy_and_motion": "O 87%"}, {"frequency_cm-1": 313, "symmetry": "Ag", "kinetic_energy_and_motion": "Ca 52%, O 48%"}, {"frequency_cm-1": 344, "symmetry": "Ag", "kinetic_energy_and_motion": "O 85%, Ca 15%"}, {"frequency_cm-1": 357, "symmetry": "B3g", "kinetic_energy_and_motion": "O 89%"}, {"frequency_cm-1": 395, "symmetry": "B2g", "kinetic_energy_and_motion": "O 96%"}, {"frequency_cm-1": 400, "symmetry": "B1g", "kinetic_energy_and_motion": "O 97%"}, {"frequency_cm-1": 400, "symmetry": "Ag", "kinetic_energy_and_motion": "O 92%"}, {"frequency_cm-1": 409, "symmetry": "B3g", "kinetic_energy_and_motion": "O 96%"}, {"frequency_cm-1": 468, "symmetry": "B1g", "kinetic_energy_and_motion": "O 96%"}, {"frequency_cm-1": 469, "symmetry": "B2g", "kinetic_energy_and_motion": "O 96%"}, {"frequency_cm-1": 528, "symmetry": "B2g", "kinetic_energy_and_motion": "O 99%; stretches Ru–O"}, {"frequency_cm-1": 544, "symmetry": "B1g", "kinetic_energy_and_motion": "O 100%; stretches Ru–O"}, {"frequency_cm-1": 608, "symmetry": "Ag", "kinetic_energy_and_motion": "O 100%; stretches Ru–O"}, {"frequency_cm-1": 608, "symmetry": "B3g", "kinetic_energy_and_motion": "O 100%; stretches Ru–O"}, {"frequency_cm-1": 630, "symmetry": "Ag", "kinetic_energy_and_motion": "O 99%; stretches Ru–O"}, {"frequency_cm-1": 640, "symmetry": "B2g", "kinetic_energy_and_motion": "O 100%; stretches Ru–O"}, {"frequency_cm-1": 642, "symmetry": "B1g", "kinetic_energy_and_motion": "O 100%; stretches Ru–O"}, {"frequency_cm-1": 677, "symmetry": "B3g", "kinetic_energy_and_motion": "O 92%; stretches Ru–O"}], "optical_modes_by_where_symmetry_allows_them": {"Raman": "9Ag + 9B1g + 9B2g + 9B3g", "infrared": "11B1u + 11B2u + 11B3u", "neither Raman nor infrared": "12Au"}}, "ground_state": {"method": "r²SCAN", "program": "dft", "energy_above_hull_meV_per_atom": 21, "magnetic_order": "antiferromagnetic"}, "notes_on_the_results": {"notes": ["The lines' areas aren't calculated. The DFT code gives a magnet's only in a GGA, and in PBEsol without a U this one has no gap, or almost none.", "A separate calculation of its harmonic spectrum, by frozen waves, found no imaginary mode at its own wavevectors.", "The remaining notes are on the crystal's structure and ground state.", "Without a U, the gap in r²SCAN of a compound with moments on an open d shell can be several times too narrow.", "The ground state leaves out spin–orbit coupling, which is strong on Ru, and can change or remove the moments, and with them the order and any gap."]}, "run_times": {"this_property": ["r²SCAN finite-difference Γ-point phonons with their ground state (28 atoms, 120 k-points, spin-polarised): 68 min on 16 vCPUs (AMD EPYC).", "PBEsol single point (28 atoms, 24 k-points, spin-polarised): 24 s on 4 vCPUs (AMD EPYC).", "Together these used 18 vCPU-hours."]}}